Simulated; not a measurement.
{"formula": "SiC", "space_group": "P6_3mc", "property": "a dopant's or impurity's charge states, levels and formation energy", "of": {"defect": "Pb on Si's site", "site": ["Si", "2b", "1/3", "2/3", 0.2501]}, "series": ["Guests on Si's site in SiC (P6_3mc)", "Pb on Si's site in different crystals"], "results": {"r²SCAN": {"method": {"name": "r²SCAN supercell at one k-point, searched from several starting structures in PBEsol, corrected for its size, and set against HSE06's band edges, with the energies of the states that are stable or nearly so from a larger supercell of 184 atoms", "program": "VASP 6.6.1 for the supercells and the alignment of the band edges, and our DFT code for the host's permittivities, gap in HSE06 and competing phases, with our own scripts for the search, the relaxations and the size correction", "known_error": "As it's run here, against 16 measured levels of s and p elements on a site (12 in Si or Ge), this method was 0.09 eV off on average, or 7% of the gap (34% at worst), where guessing mid-gap is 31% off. That passed our mark. It gave no value for 2 more. The tests of the method as it's run here weren't blind: the calculation, and our rules for which values count, were refined after results on those cases had been seen, though nothing was fitted to them. Formation energies were checked only for 8 interstitial 3d metals in Si, and were 0.43 eV (16%) from measured ones on average, and mostly too low.", "formation_energies": "They are VASP's, all lowered by 0.01 eV, which is our DFT code's difference from it on single points at a charge of 0, each with its own elements. That is because VASP's PAW files here are lighter."}, "values": {"host_band_gap_in_HSE06_eV": 3.14, "stable_charges": [0], "transition_levels": [], "formation_energy_with_fermi_level_at_valence_band_top_eV": {"0": 4.34}, "formation_energy_with_fermi_level_in_mid_gap_eV": 4.34, "growth_for_these_energies": {"favours_the_defect": "most", "chemical_potentials_from_elements_at_0_K_eV": {"Pb": 0.0, "Si": -0.59}, "in_equilibrium_with": ["elemental C", "elemental Pb"]}}, "bader_charges": {"method": "Bader's partition of r²SCAN's density in our DFT code, on VASP's structures and spins, in units of e. They are usually much smaller than formal charges.", "by_the_cell's_charge": {"0": {"guest": 1.17, "atom_that_it_replaces": 2.88, "nearest_neighbours": [{"element": "C", "count": 4, "mean_charge": -2.51, "in_the_perfect_crystal": -2.89}]}}}, "second_code": {"method": "Our DFT code repeated the stable states in r²SCAN as single points on VASP's structures and spins, with its own PAW files and its own energies of the elements. It then searched each for a lower electronic state, with the spin free and the atoms held. The structures, the band edges, any change in a larger supercell and any hydrogen-like estimate are taken from the first calculation, so those aren't checked.", "formation_energy_from_the_elements_in_mid_gap": {"VASP_eV": 4.94, "dft_eV": 4.93, "difference_as_percent": -0.1}, "search_by_charge": {"0": "It found no state more than 0.05 eV lower."}}}, "HSE06": {"method": {"name": "HSE06 supercell at one k-point, with the atoms relaxed from where r²SCAN left them after a search in PBEsol, and corrected for its size, with r²SCAN's changes of energy in a larger supercell of 184 atoms", "program": "Our DFT code, after the semilocal runs in VASP 6.6.1, with our own scripts for the search, the relaxations and the size correction", "known_error": "As it's run here, against 18 measured levels of s and p elements on a site (13 in Si or Ge), this method was 0.08 eV off on average, or 9% of the gap (36% at worst), and mostly too high, where guessing mid-gap is 32% off. That passed our mark. The tests of the method as it's run here weren't blind: the calculation, and our rules for which values count, were refined after results on those cases had been seen, though nothing was fitted to them."}, "values": {"host_band_gap_eV": 3.14, "stable_charges": [0], "transition_levels": []}}, "DD-RSH-CAM": {"method": {"name": "DD-RSH-CAM supercell at one k-point, with the atoms relaxed from where r²SCAN left them after a search in PBEsol, and corrected for its size, with r²SCAN's changes of energy in a larger supercell of 184 atoms", "program": "Our DFT code, after the semilocal runs in VASP 6.6.1, with our own scripts for the search, the relaxations and the size correction", "known_error": "As it's run here, against 16 measured levels of s and p elements on a site (13 in Si or Ge), this method was 0.10 eV off on average, or 10% of the gap (42% at worst), and mostly too high, where guessing mid-gap is 31% off. That passed our mark. It gave no value for 2 more. The tests of the method as it's run here weren't blind: the calculation, and our rules for which values count, were refined after results on those cases had been seen, though nothing was fitted to them."}, "values": {"host_band_gap_eV": 3.34, "stable_charges": [0], "transition_levels": []}}}, "agreement": "The functionals r²SCAN, HSE06 and DD-RSH-CAM agree that this defect stays neutral, with no donor or acceptor level. These results aren't independent: the hybrids start from r²SCAN's structures and spins, or from each other's, and try no other charge, and r²SCAN takes HSE06's band edges.", "formation_energy_from_the_elements_in_mid_gap": {"about": "The guest comes from its element at 0 K, and any atom that it replaces returns to its own, so no compound limits their chemical potentials. The Fermi level is in the middle of HSE06's gap, and each method has its own lowest charge there. The elements have r²SCAN's structures and magnetic orders in each method, but for weak moments and moves worth under 0.05 eV, and any change that r²SCAN found in a larger supercell is added in each. Unless it's noted otherwise, the r²SCAN and rev-vdW-DF2 values are VASP's, shifted by our DFT code's difference from it on single points in r²SCAN. The HSE06 value comes from the same code and supercells as its levels, with no dispersion forces. The rev-vdW-DF2 value comes from single points in VASP on r²SCAN's structures and spins, at each charge within 0.5 eV of the lowest in r²SCAN. HSE06's and rev-vdW-DF2's formation energies haven't been checked against measurements.", "r²SCAN": {"program": "VASP, shifted towards our DFT code", "charge": 0, "energy_eV": 4.93}, "HSE06": {"program": "our DFT code", "charge": 0, "energy_eV": 4.91, "by_charge_with_fermi_level_at_valence_band_top_eV": {"0": 4.91}}, "rev-vdW-DF2": {"program": "VASP, shifted towards our DFT code", "charge": 0, "energy_eV": 5.01}, "agreement": {"on_the_sign": "they agree", "spread_eV": 0.1, "spread_as_percent_of_the_mean_size": 2}}, "explaining_quantities": {"about": "These are for the first supercell, and the charges that came out stable, except those whose energy is only an estimate. Each functional relaxes from the last one's structure, and stops once it's predicted to gain under 8 meV more (16 in r²SCAN, after its first step), so distances may be a few hundredths of an Å off its own minimum, or still the last one's. One k-point can split bonds that should be equal, by as much as 6% for a soft centre in a narrow gap, and so a splitting of that size doesn't show a real distortion. A guest's move off its site may be false too. Orbitals are Kohn–Sham ones at the supercell's one k-point, which misses the band edges, and count from that functional's own valence-band top with no correction for the cell's charge, so they aren't transition levels. The nearest atoms needn't all be bonded.", "host_band_edges_on_r²SCAN's_structure_with_the_mean_potentials_aligned": {"r²SCAN": {"valence_band_top_eV": 0.0, "conduction_band_bottom_eV": 2.61}, "HSE06": {"valence_band_top_eV": -0.48, "conduction_band_bottom_eV": 2.66}}, "host_static_permittivity_in_r²SCAN_principal_values": [9.8, 9.8, 10.4], "r²SCAN": {"moments_and_shares": "within VASP's atomic spheres", "nearest_atoms_of_the_replaced_atom_Å": {"C": [1.89, 1.89, 1.89, 1.89]}, "by_charge": {"0": {"nearest_atoms_Å": {"C": [2.14, 2.14, 2.14, 2.15]}, "guest_off_its_site_Å": 0.01, "largest_move_of_a_host_atom_Å": 0.26, "the_cell's_moment_μB": 0, "highest_filled_orbital": {"eV": -0.1, "percent_on_the_guest": 3}, "lowest_empty_orbital": {"eV": 2.98, "percent_on_the_guest": 1}}}}, "HSE06": {"moments_and_shares": "Hirshfeld's and Voronoi's, in our DFT code", "nearest_atoms_of_the_replaced_atom_Å": {"C": [1.89, 1.89, 1.89, 1.89]}, "by_charge": {"0": {"nearest_atoms_Å": {"C": [2.14, 2.14, 2.14, 2.15]}, "guest_off_its_site_Å": 0.01, "largest_move_of_a_host_atom_Å": 0.26, "the_cell's_moment_μB": 0, "highest_filled_orbital": {"eV": -0.1, "percent_on_the_guest": 2}, "lowest_empty_orbital": {"eV": 3.52, "percent_on_the_guest": 0}}}}, "DD-RSH-CAM": {"moments_and_shares": "Hirshfeld's and Voronoi's, in our DFT code", "nearest_atoms_of_the_replaced_atom_Å": {"C": [1.89, 1.89, 1.89, 1.89]}, "by_charge": {"0": {"nearest_atoms_Å": {"C": [2.15, 2.15, 2.15, 2.16]}, "guest_off_its_site_Å": 0.01, "largest_move_of_a_host_atom_Å": 0.27, "the_cell's_moment_μB": 0, "highest_filled_orbital": {"eV": -0.11, "percent_on_the_guest": 2}, "lowest_empty_orbital": {"eV": 3.72, "percent_on_the_guest": 0}}}}}, "structure": {"host": {"relaxed_in": "r²SCAN", "relaxed_by": "our DFT code", "cell": {"a": 3.078, "c": 10.077}, "sites": [["Si", "2a", 0, 0, 0], ["Si", "2b", "1/3", "2/3", 0.2501], ["C", "2a", 0, 0, 0.1874], ["C", "2b", "1/3", "2/3", 0.4381]], "starting_structure": "a calculated one from the Alexandria database"}, "defect_in_r²SCAN": {"supercell_vectors_Å": [[0.0, 0.0, 10.077], [9.233, 5.331, 0.0], [0.0, 10.662, 0.0]], "the_16_nearest_atoms_from_the_guest_by_charge_Å": {"0": [["C", 0.0, -2.01, -0.72], ["C", -1.74, 1.0, -0.72], ["C", 1.74, 1.01, -0.72], ["C", 0.0, 0.0, 2.15], ["Si", 1.58, 2.7, -0.01], ["Si", 1.55, -2.72, -0.01], ["Si", 3.13, 0.02, -0.01], ["Si", -1.58, 2.7, -0.01], ["Si", -3.13, 0.02, -0.01], ["Si", -1.55, -2.72, -0.01], ["Si", 0.0, -1.8, 2.57], ["Si", 1.56, 0.9, 2.57], ["Si", -1.56, 0.9, 2.57], ["Si", 0.0, -1.82, -2.56], ["Si", 1.58, 0.91, -2.56], ["Si", -1.58, 0.91, -2.56]]}}}, "notes": {"on all the methods": ["Charges from +2 to −2 were calculated, in a supercell of 96 atoms whose images lie 10.1 Å apart. There, at one mean-value k-point, away from Γ, VASP relaxed 41 defect structures with PBEsol, and then, with r²SCAN, the best at each charge that the defect held. A relaxation stops, often at its first step in the second functional, once it is predicted to gain under 4 meV more in the first or 8 meV in the second (16 after its first step), and that gain is counted. One that runs out of steps may have up to 50 meV left. The size correction (after Kumagai and Oba) uses a static permittivity of 9.8 to 10.4 by axis. Of the structures in PBEsol, 4 began from random distortions on the reported site, at a charge of 0. Where PBEsol left other forms near the best there, the lowest few were relaxed in r²SCAN too. That stage found no clearly lower state that is counted. Each of two sites of Si had its own search through the charges. The numbers here are for the site Si2, on which the defect costs least in r²SCAN, to within 0.1 eV, in mid-gap.", "Spin–orbit coupling is left out, and could move a level in the 6p shell of Pb by half an eV or more, though hardly one in its 6s shell.", "The levels on the other site are only for information, and are from r²SCAN's energies in the first supercell, counted from HSE06's valence-band top. On Si1 it costs 0.11 eV more in mid-gap, and has no level in the gap.", "An electron that might trap itself beside it wasn't sought.", "Only the nearest neighbours are listed, so longer bonds may be left out.", "An element's sites are numbered in the order in which the structure lists them.", "Every value leaves out spin–orbit coupling, which in r²SCAN hardly changes the host's gap.", "The host was relaxed with its symmetry kept. On a coarser k-mesh that both codes took, VASP's gap with the supercell's PAW files differs from our DFT code's in HSE06 by +0.004 eV (+0.1%), and in DD-RSH-CAM by +0.027 eV (+0.8%).", "DD-RSH-CAM's share of exact exchange comes from the electronic permittivity in r²SCAN, and wasn't made self-consistent. Fitted to the screening in the random-phase approximation on r²SCAN's bands, its inverse range is 1.45 Å⁻¹.", "The search can still miss a lower structure. In 91 settled defects of a random sample, twelve further random starting structures at each charge that they held lowered the least energy at some Fermi level by over 0.1 eV in 11, in r²SCAN's first supercell. The median of those falls was 0.4 eV (17% of the gap), and the largest 1.9 eV. Counting unstable charges too, 27 of 424 states fell by over 0.1 eV. This record's values include no such further random structures.", "To scale any error here, 0.1 eV is 3.2% of this crystal's gap in HSE06. The tests and other runs of ours that the methods' notes cite mostly used earlier builds of the programs."], "on r²SCAN": ["Aligned by the mean electrostatic potential, HSE06's valence-band top lies 0.48 eV below r²SCAN's, and its conduction-band bottom 0.05 eV above r²SCAN's, whose gap is 2.61 eV with the supercell's settings. Unless it is said below, a deep level stays put while those edges move, so its depth changes by that edge's shift.", "With r²SCAN, VASP also relaxed the states that are stable or nearly so in a larger supercell, of 184 atoms whose images lie 13.0 Å apart, and corrected them likewise. That changed their energies by −0.01 eV at 0. The results include those changes, while the structures are the first cell's. Any other charge takes the change of the nearest one that was repeated. Counting from the valence-band top, the first cell alone gave no level in the gap.", "The defect is neutral at every Fermi level, with no level in the gap.", "At a charge of 0, it has 4 C at 2.14 Å, where Si had 4 C at 1.89 Å.", "With the Fermi level at the valence-band top, the formation energy is 8.95 eV at a charge of +2. By these runs that charge is never stable, and in a larger cell the defect may not keep it.", "The supercell's shape and volume were held, and the strain around this Pb reaches its images, so the formation energies may be too high or too low.", "HSE06 often makes so wide a gap too narrow, by a few tenths of an eV or, in the widest, by over 2 eV, so levels may lie further from one edge or both than is given, and one just inside the true gap may be missed. The edges' error also passes into the formation energies of charged states, and of those with a shallow or localised carrier.", "The chemical potentials rest on energies at 0 K in r²SCAN, by our DFT code, of the elements, the host and any competing phases, each relaxed within its symmetry and searched for lower magnetic states in small cells. Those phases were picked from lists of known and predicted crystals by earlier calculations and learned potentials' estimates, so one may have been missed. Unmeasured cells that seem to be only the host with a little of the guest weren't counted."], "on HSE06": ["Our DFT code then relaxed the perfect cell and two of the defect's structures in HSE06, on the same lattice. The perfect cell's atoms hardly moved. The valence-band top and the gap of 3.14 eV are HSE06's by our DFT code for the crystal's own cell, whose atoms were relaxed likewise, but on a k-mesh and with its symmetry kept. That hardly changed the gap.", "At each structure's end our DFT code searched for a lower electronic state, with the net spin free. The atoms were held in that search, so it can miss a state that is lower only once they have moved. For the states that count it found none more than 0.03 eV lower.", "With r²SCAN, VASP also relaxed the states that are stable or nearly so in a larger supercell, of 184 atoms whose images lie 13.0 Å apart, and corrected them likewise. That changed their energies by −0.01 eV at 0. HSE06 wasn't run in that cell, and its energies at those charges are given the same changes. Any other charge takes the change of the nearest one that was repeated.", "The defect is neutral at every Fermi level, with no level found in the gap. No positive state was found to be stable in the gap. No negative state was found to be stable in the gap.", "Counting from the valence-band top, the study from r²SCAN's energies, in the same gap, has no level in the gap.", "At a charge of 0, it has 4 C at 2.15 Å, where Si had 4 C at 1.89 Å.", "The defect's own relaxation in HSE06 gained 0.01 eV at +2 and 0.00 eV at 0.", "HSE06 often makes so wide a gap too narrow, by a few tenths of an eV or, in the widest, by over 2 eV, so levels may lie further from one edge or both than is given, and one just inside the true gap may be missed."], "on DD-RSH-CAM": ["Our DFT code then relaxed the perfect cell and two of the defect's structures in DD-RSH-CAM, on the same lattice. The perfect cell's atoms hardly moved. The valence-band top and the gap of 3.34 eV are DD-RSH-CAM's by our DFT code for the crystal's own cell, whose atoms were relaxed likewise, but on a k-mesh and with its symmetry kept. That hardly changed the gap. DD-RSH-CAM's share of exact exchange falls from 100% at short range to 15% at long range, which is the inverse of the crystal's electronic permittivity, and is half way between at 0.3 Å.", "At each structure's end our DFT code searched for a lower electronic state, with the net spin free. The atoms were held in that search, so it can miss a state that is lower only once they have moved. For the states that count it found none more than 0.03 eV lower.", "With r²SCAN, VASP also relaxed the states that are stable or nearly so in a larger supercell, of 184 atoms whose images lie 13.0 Å apart, and corrected them likewise. That changed their energies by −0.01 eV at 0. DD-RSH-CAM wasn't run in that cell, and its energies at those charges are given the same changes. Any other charge takes the change of the nearest one that was repeated.", "The defect is neutral at every Fermi level, with no level found in the gap. No positive state was found to be stable in the gap. No negative state was found to be stable in the gap.", "Counting from the valence-band top, the study from r²SCAN's energies, in HSE06's gap of 3.1 eV, has no level in the gap.", "At a charge of 0, it has 4 C at 2.15 Å, where Si had 4 C at 1.89 Å.", "The defect's own relaxation in DD-RSH-CAM gained 0.01 eV at +2 and 0.00 eV at 0."]}, "run_times": ["HSE06 single point, with a search for lower states, in our DFT code (96 atoms): 147 s on 8 vCPUs (AMD EPYC).", "HSE06 relaxation, with a search for lower states, in our DFT code, 3 runs (96 atoms): 65 to 283 s each on 8 vCPUs (AMD EPYC).", "HSE06 band edges of the host in our DFT code, 2 runs (8 atoms): 6 to 9 s each on 16 vCPUs (AMD EPYC).", "HSE06 relaxation of the host's own cell in our DFT code (8 atoms): 11 s on 8 vCPUs (AMD EPYC).", "DD-RSH-CAM single point, with a search for lower states, in our DFT code (96 atoms): 237 s on 8 vCPUs (AMD EPYC).", "DD-RSH-CAM relaxation, with a search for lower states, in our DFT code, 3 runs (96 atoms): 75 to 270 s each on 8 vCPUs (AMD EPYC).", "DD-RSH-CAM band edges of the host in our DFT code, 2 runs (8 atoms): 7 to 9 s each on 16 vCPUs (AMD EPYC).", "DD-RSH-CAM relaxation of the host's own cell in our DFT code (8 atoms): 19 s on 8 vCPUs (AMD EPYC).", "HSE06 single point of a reference in our DFT code, 2 runs (1 to 2 atoms): 7 to 17 s each on 8 vCPUs (AMD EPYC, Intel Xeon).", "r²SCAN single point, with a search for lower states, in our DFT code, 2 runs (96 atoms): 39 to 73 s each on 8 vCPUs (AMD EPYC).", "r²SCAN single point of a reference in our DFT code, 2 runs (1 to 2 atoms): 2 to 4 s each on 8 vCPUs (AMD EPYC, Intel Xeon)."]}